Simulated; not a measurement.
{"formula": "ScMgNb", "space_group": "P4/nmm", "property": "plasma frequency and Fermi velocity", "method": {"name": "r²SCAN", "program": "The DFT code and BoltzTraP2 26.3.1", "known_error": "In our tests on 28 metals, its plasma frequencies missed the measured ones by 13% in the median and were mostly too high, most of all in the magnets Fe and FeSn, at 1.7 and 2.6 times the measured."}, "notes": ["BoltzTraP2 interpolated the bands from 945 irreducible k-points. The sums over the Fermi surface are at 300 K, without spin–orbit coupling. The plasma frequency is Drude's, unscreened. All electrons are taken to have one mean free path λ, which isn't calculated. Correlations that make electrons heavier are left out."], "values": {"plasma_frequency_eV": 3.31, "rms_fermi_velocity_1e5_m_per_s": 3.65, "resistivity_times_mean_free_path_1e-16_ohm_m2": 18.1, "lowest_plasma_frequency_eV": 2.11, "highest_plasma_frequency_eV": 3.76, "resistivity_times_mean_free_path_along_best_axis_1e-16_ohm_m2": 14.4, "resistivity_times_mean_free_path_along_worst_axis_1e-16_ohm_m2": 37.0}, "structure": {"origin_choice": 2, "cell": {"a": 3.427, "c": 11.072}, "sites": [["Sc", "2c", 0.25, 0.25, 0.2219], ["Mg", "2c", 0.25, 0.25, 0.5846], ["Nb", "2c", 0.25, 0.25, 0.9401]], "relaxed_in": "r²SCAN", "starting_structure": "a calculated one from the Alexandria database"}, "ground_state": {"method": "r²SCAN", "program": "dft", "energy_above_hull_meV_per_atom": 26, "magnetic_order": "none"}, "notes_on_the_results": {"notes": ["The plasma frequency is 3.76 eV in the ab plane and 2.11 along c, with a root mean square of 3.31. On their own k-mesh, these sums have 0.68 states per eV and atom at the Fermi level.", "The resistivity times λ is 14.4 × 10⁻¹⁶ Ω m² in the ab plane and 37.0 along c, with a harmonic mean of 18.1."]}, "run_times": {"this_property": ["r²SCAN single point with band energies, 2 runs (6 atoms, 384 k-points): 9 s (bands at 72 k-points) and 9 s (bands at 162 k-points) on 4 vCPUs (AMD EPYC).", "r²SCAN single point with band energies, 5 runs (6 atoms, 384 k-points): from 6 s (bands at 320 k-points) to 12 s (bands at 945 k-points) on 16 vCPUs (AMD EPYC), summing to 41 s.", "BoltzTraP2, band interpolation and Boltzmann transport, 4 runs (6 atoms, 7 bands): from 5 s (72 irreducible k-points) to 13 s (945 irreducible k-points) on 4 vCPUs (AMD EPYC), summing to 31 s.", "Together these used 14 vCPU-minutes."]}}